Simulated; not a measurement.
{"capacitor": "A film of wurtzite Al₀.₆₇Sc₀.₃₃N (0001), 8 cation planes thick, at the polar bulk's lattice, between Rh(111) electrodes", "model": "It's a periodic stack at 0 K, which starts as one domain with abrupt, coherent interfaces, though the search may move their outermost anions. One slab of the electrode joins the film's top to the next image's bottom, which shorts the capacitor. The cell's area is 82.9 Å², each plane has 9 of the film's cations, and the electrodes are strained onto it. The alloy is one ordered arrangement, with the same composition in every layer, and its rarer cations in zigzag chains of neighbours across the film, so its gap can differ from a random alloy's. Unless a change is named, the film starts stoichiometric, in whole bilayers. Polarisation is counted from the flat, layered form's, so it points to the metal-polar face.", "method": "Plane-wave PAW DFT in VASP 6.6.1 at 520 eV, with 2 irreducible k-points, Gaussian smearing of 0.15 eV and no spin. For each face the learned potential PET-MAD proposed structures, from a basin-hopping search of the registry and the outermost atoms' places, at one orientation of the electrode. Where it found several low ones, they were ranked by three DFT steps each, in a film of 6 cation planes whose middle was held as in the bulk. The whole stack's atoms and its third cell vector were then relaxed in r²SCAN+rVV10, with PET-MAD proposing the steps. Every other method is a single point on that structure. A barrier is the distance from the Fermi level to the film's band edge, extrapolated to its outermost cations along the straight line of the electrostatic potential at its middle's atoms, whose slope is the field. In a polar (001) fluorite that line is fitted with a tail from each face, which falls to 31% a plane, so its field is the one that the middle would have without the faces' distortions. r²SCAN+rVV10's edges are those of a crystal that repeats the film's middle, on a Γ-centred mesh and without spin–orbit coupling. Each other method's edges are those, moved by its difference from r²SCAN+rVV10 in the bulk. r²SCAN+rVV10, PBEsol, LDA and RPBE, whose gaps are too small, are each self-consistent in the whole stack, as is TASK, whose gap is wider. The values with HSE06's edges keep r²SCAN+rVV10's potential and Fermi level in the stack. The polarisation is the Berry phase of the crystal that repeats the middle, and the displacement field adds the electrons' response to the film's field, by PBEsol's optical permittivity. A layer's offset is null where it lacks a fifth or more of the bulk's anions. A contact is a pair within 1.2 times the sum of its covalent radii, and isn't a bond where anions lie between two metals.", "known_errors": "These ideal interfaces miss our marks against measured ones, which are rough, oxidised and full of defects. Our 52 barriers with HSE06's edges are a mean of 0.6 eV (28%) off, counting three that we couldn't calculate as wholly wrong, and their changes between electrodes 0.47 eV (94%), with 71% of signs right. In GaN the Fermi level always came out too near the valence band, by up to 1.2 eV. In our own tests, HSE06 in the whole stack differed from its edges alone by a mean of 0.15 eV, and by up to 0.7 (25%). An electrode twice as thick moved two stacks' barriers by up to 0.07 eV (3%), and Quantum ESPRESSO matched VASP's PBEsol barriers to a mean of 0.01 eV (under 1%). The barriers' changes on switching also miss our mark. Eight are a mean of 0.7 eV (130%) from measured ones, which is worse than guessing no change. SrRuO₃'s screening length on BaTiO₃ is 2.1 and 3.4 times two measured ones. An electrode twice as thick moved two stacks' changes by 0.05 eV (14 and 10%). Faces of nearly the same energy can have very different barriers, and the search can miss a lower one. Between HfO₂, Hf₀.₅Zr₀.₅O₂ and ZrO₂ on one electrode, beyond the usual shift between those films, 30% of the barriers differed by over 0.25 eV (14% of their mean), and the worst by 2.5 eV, which can reverse the change on switching. So such a difference may come from the face that was found, and not from the film or electrode.", "numerical_checks": "The relaxation took 5 DFT points, and left a largest force of 0.023 eV/Å. A single point with spin ended with no moment over 0.05 µB. A finer k-mesh moves PBEsol's barriers by up to 0.005 eV (0.2% of its gap), and the voltage across the film from 0.088 to 0.079 V (by 10%).", "the_film's_bulk": {"lattice": "stress-free", "atoms_in_its_cell": 12, "that_cell's_r²SCAN+rVV10_edges_A": [5.636, 5.657, 4.96], "angles_deg": [90.0, 90.0, 119.9], "gaps_eV": {"r²SCAN+rVV10": 3.28, "PBEsol": 2.8, "LDA": 2.75, "RPBE": 2.94, "TASK": 3.93, "HSE06": 4.2}, "the_polar_phase's_r²SCAN+rVV10_polarisation_across_the_film_uC_per_cm2": 106.3, "its_PBEsol_optical_permittivity": 5.7}, "the_electrodes": {"crystal": "fcc Rh", "face": "Rh(111)", "r²SCAN+rVV10_bulk_a_b_c_A": [3.795, 3.795, 3.795], "principal_strains_to_fit_the_film_percent": [1.4, 0.9], "atomic_planes": 5, "atoms_in_its_first_plane": {"Rh": 13}}, "on_switching": {"about": "The downward state is the upward one inverted. Each polarity has its own lowest interfaces, so these include any change in their bonding or registry, which a real electrode may not follow. The effective screening length is ε₀ times the barrier's change over the displacement field's, and is negative where that bonding outweighs the imperfect screening.", "either_electrode": {"electron_barrier_with_the_polarisation_pointing_away_less_towards_it_eV": {"r²SCAN+rVV10": -0.06, "PBEsol": -0.09, "LDA": -0.07, "RPBE": -0.08, "TASK": -0.07, "the_methods_agree_in_sign": "yes", "PBEsol_on_a_finer_k-mesh": -0.08}, "r²SCAN+rVV10_effective_screening_length_A": -0.003}}, "polarised_upwards": {"outcome": "It stays polar, with 100% of the bulk's polarisation across its middle.", "between_the_outermost_cation_planes_A": 17.4, "barriers_at_the_bottom_and_top_eV": {"HSE06's edges on r²SCAN+rVV10's line-up": {"for_electrons": [2.11, 2.17], "for_holes": [2.1, 2.04]}, "r²SCAN+rVV10": {"for_electrons": [1.77, 1.83], "for_holes": [1.53, 1.47]}, "PBEsol": {"for_electrons": [1.45, 1.54], "for_holes": [1.36, 1.28]}, "LDA": {"for_electrons": [1.41, 1.49], "for_holes": [1.35, 1.27]}, "RPBE": {"for_electrons": [1.56, 1.63], "for_holes": [1.4, 1.32]}, "TASK": {"for_electrons": [2.21, 2.28], "for_holes": [1.73, 1.66]}, "PBEsol_on_a_finer_k-mesh": {"for_electrons": [1.45, 1.53], "for_holes": [1.36, 1.28]}}, "upward_field_in_the_film_MV_per_cm": {"r²SCAN+rVV10": 0.4, "PBEsol": 0.5, "LDA": 0.4, "RPBE": 0.4, "TASK": 0.4}, "r²SCAN+rVV10_in_the_middle": {"upward_polarisation_of_its_structure_at_no_field_uC_per_cm2": 106.8, "upward_displacement_field_uC_per_cm2": 107.0, "strain_across_the_film_percent": 0.1}, "r²SCAN+rVV10_cation_planes_from_the_bottom": {"height_A": [0.0, 2.48, 4.96, 7.45, 9.93, 12.41, 14.88, 17.4], "cations'_offset_above_their_layer's_anions_A": [0.47, 0.5, 0.51, 0.51, 0.51, 0.5, 0.5, 0.55], "that_offset_in_the_bulk_A": [0.5, 0.5, 0.5, 0.5, 0.5, 0.5, 0.5, 0.5], "states_at_the_Fermi_level_per_eV_and_cation": [0.03, 0.0042, 0.00047, 0.00011, 0.00029, 0.0012, 0.011, 0.033], "cations'_mean_Bader_charge_e": [2.21, 2.23, 2.23, 2.23, 2.23, 2.23, 2.22, 2.15]}, "r²SCAN+rVV10_interfaces": {"bottom": {"outermost_cations_to_the_electrode's_first_plane_A": 2.5, "that_plane's_buckling_A": 0.32, "outermost_non-metals'_heights_beyond_those_cations_A": {"N": [0.21, 0.23, 0.26, 0.39, 0.47, 0.47, 0.73, 0.74, 0.75]}, "contacts_from_the_film_to_the_electrode": [{"pair": "N–Rh", "per_nm2": 14.5, "shortest_and_mean_A": [2.06, 2.21]}, {"pair": "Al–Rh", "per_nm2": 14.5, "shortest_and_mean_A": [2.64, 2.89]}, {"pair": "Sc–Rh", "per_nm2": 15.7, "shortest_and_mean_A": [2.67, 3.18]}], "Bader_charge_of_the_electrode's_nearer_half_e_per_nm2": 1.26, "outermost_non-metals'_mean_Bader_charges_e": {"N": -1.87}, "search": "PET-MAD relaxed 192 structures, and DFT tried 3. In J/m² over the chosen one they had 0.00, 0.03, 0.29 in r²SCAN+rVV10, roughly, and 0.00, 0.01, 0.32 on PET-MAD."}, "top": {"outermost_cations_to_the_electrode's_first_plane_A": 2.4, "that_plane's_buckling_A": 0.28, "outermost_non-metals'_heights_beyond_those_cations_A": {"N": [-0.6, -0.59, -0.59, -0.58, -0.58, -0.55, -0.55, -0.54, -0.37]}, "contacts_from_the_film_to_the_electrode": [{"pair": "Al–Rh", "per_nm2": 15.7, "shortest_and_mean_A": [2.52, 2.75]}, {"pair": "Sc–Rh", "per_nm2": 14.5, "shortest_and_mean_A": [2.63, 3.1]}], "Bader_charge_of_the_electrode's_nearer_half_e_per_nm2": -4.73, "outermost_non-metals'_mean_Bader_charges_e": {"N": -2.18}, "search": "Of 192 structures relaxed on PET-MAD, no other was distinct and low enough to try in DFT."}}, "r²SCAN+rVV10_structure": {"formula": "Al48N72Sc24Rh65", "cell_A": [[0.0, 9.81, 0.0], [-8.455, 4.905, 0.0], [-2.637, -2.516, 30.985]], "only_these_atoms_are_printed": "those from 0.7 Å inside the outermost cations' planes to 3.7 Å outside", "atoms_x_y_z_A": "Rh -2.51 5.51 -2.68; Rh -3.22 8.04 -2.61; Rh -5.02 6.17 -2.58; Rh -5.83 8.77 -2.54; Rh -1.24 10.08 -2.54; Rh -1.85 2.81 -2.53; Rh -7.64 6.97 -2.52; Rh -0.63 7.46 -2.47; Rh -4.38 3.51 -2.47; Rh -6.46 11.50 -2.44; Rh -0.03 4.80 -2.39; Rh -3.88 10.59 -2.39; Rh -6.97 4.39 -2.36; N -1.13 1.74 -0.75; N -3.88 6.69 -0.74; N -6.68 7.91 -0.73; N -3.89 3.19 -0.47; N -1.03 7.90 -0.47; N -6.63 11.54 -0.39; N -0.68 4.82 -0.26; N -3.64 9.83 -0.23; N -6.54 4.83 -0.21; Sc -2.81 4.91 -0.09; Al -8.44 8.03 -0.04; Sc -5.72 9.75 -0.04; Al -5.66 6.49 -0.03; Sc -0.14 9.74 -0.03; Al -2.84 8.13 0.00; Al -2.86 1.70 0.02; Al -8.41 11.41 0.09; Al -5.65 13.02 0.11; N -8.37 7.95 16.80; N -5.56 12.90 16.81; N -5.54 6.66 16.81; N -2.76 1.71 16.82; N -2.96 4.84 16.82; N -8.36 11.54 16.85; N -5.82 9.76 16.85; N -2.73 7.96 16.86; N -0.18 9.77 17.03; Al -3.76 3.21 17.36; Sc -0.90 4.82 17.36; Sc -3.78 9.73 17.38; Sc -6.52 4.90 17.39; Al -3.74 6.46 17.39; Al -6.55 11.41 17.41; Al -0.98 1.63 17.43; Al -6.58 8.12 17.44; Al -0.94 8.08 17.45; Rh -0.36 9.75 19.58; Rh -8.18 11.98 19.71; Rh -2.36 7.85 19.75; Rh -7.52 9.35 19.79; Rh -6.88 6.74 19.80; Rh -1.05 2.59 19.81; Rh -5.57 11.25 19.82; Rh -4.28 5.96 19.83; Rh -4.95 8.59 19.83; Rh -1.70 5.21 19.85; Rh -2.98 10.54 19.85; Rh -6.20 4.06 19.86; Rh -3.63 3.33 19.87"}}, "run_times": ["r²SCAN+rVV10 relaxation of the film's bulk crystal in VASP (12 atoms): 1,844 s on 32 vCPUs (AMD EPYC).", "r²SCAN+rVV10, PBEsol, LDA, RPBE, TASK band edges of the film's bulk crystal in VASP (12 atoms): 82 s on 32 vCPUs (Intel Xeon).", "HSE06 band edges of the film's bulk crystal in VASP (12 atoms): 927 s on 32 vCPUs (AMD EPYC).", "r²SCAN+rVV10 Berry phases and PBEsol optical permittivity of the film's bulk crystal in VASP (12 atoms): 672 s on 32 vCPUs (AMD EPYC).", "r²SCAN+rVV10 relaxation of an electrode's bulk crystal in VASP (4 atoms): 387 s on 16 vCPUs (AMD EPYC).", "search for an interface's structure with the learned potential PET-MAD, 2 runs (137 atoms): 480 to 796 s each on 32 vCPUs (AMD EPYC, Intel Xeon).", "first relaxation of a capacitor with the learned potential PET-MAD, 4 runs (173 to 209 atoms): 17 to 23 s each on 8 vCPUs (AMD EPYC, Intel Xeon).", "r²SCAN+rVV10 relaxation of a capacitor in VASP, with steps from PET-MAD, 4 runs (173 to 209 atoms): 2,793 to 3,989 s each on 32 vCPUs (AMD EPYC, Intel Xeon).", "r²SCAN+rVV10 single point of a capacitor in VASP, with Bader charges by critic2 (209 atoms): 2,076 s on 32 vCPUs (AMD EPYC).", "PBEsol, LDA, RPBE single points of a capacitor in VASP (209 atoms): 1,527 s on 32 vCPUs (Intel Xeon).", "PBEsol single point of a capacitor in VASP (209 atoms): 1,968 s on 32 vCPUs (AMD EPYC).", "r²SCAN+rVV10 single point of a capacitor with spin in VASP (209 atoms): 4,817 s on 32 vCPUs (AMD EPYC).", "TASK single point of a capacitor in VASP (209 atoms): 2,272 s on 32 vCPUs (AMD EPYC).", "r²SCAN+rVV10 band edges and Berry phase of a crystal that repeats the film's middle in VASP (12 atoms): 85 s on 32 vCPUs (Intel Xeon)."]}